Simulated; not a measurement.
{"formula": "LaMg14Al", "space_group": "P-6m2", "property": "electric field gradients and quadrupole couplings", "method": {"name": "r²SCAN", "program": "dft", "known_error": "In our tests on 74 crystals, 83 quadrupole couplings of various elements lay typically 10% from the measured ones, and within 25% four times in five, though small ones can be far off."}, "caution": "Some of these results are doubtful; see the notes after them.", "values": {"sites": null}, "structure": {"cell": {"a": 6.508, "c": 10.287}, "sites": [["La", "1a", 0, 0, 0], ["Mg", "2h", "1/3", "2/3", 0.2367], ["Mg", "3j", 0.5086, 0.4914, 0], ["Mg", "3k", 0.4957, 0.5043, 0.5], ["Mg", "6n", 0.8337, 0.1663, 0.2633], ["Al", "1b", 0, 0, 0.5]], "relaxed_in": "r²SCAN", "starting_structure": "a calculated one from the Alexandria database"}, "ground_state": {"method": "r²SCAN", "program": "dft", "energy_above_hull_meV_per_atom": 112, "magnetic_order": "none"}, "notes_on_the_results": {"notes": ["The gradients are for atoms at rest. Vzz is the tensor's principal value of largest size, in 10²¹ V/m², and η its asymmetry. C_Q is the size of eQVzz/h, for ²⁷Al, which has spin 5/2 and Q = +146.6 mb (Stone, IAEA, INDC(NDS)-0833, 2021). A site's number counts its element's sites in the structure's order. None is given as a value, since a gradient at Al didn't settle.", "The gradient at Al didn't settle, since its Vzz of about +0.19 changes by 0.10 on a coarser mesh of k-points.", "Vzz at other sites: La +4.36, Mg1 −0.14, Mg2 −0.85, Mg3 −0.30, Mg4 −0.32.", "At another element's site that isn't called unsure, a coarser mesh of k-points may change the gradient by up to a quarter, or by 0.04 × 10²¹ V/m² where it is small.", "The remaining notes are on the crystal's structure and ground state.", "Another structure of this formula, one from the Materials Project in space group Amm2, lies 31 meV per atom below the crystal."]}, "run_times": {"this_property": ["r²SCAN single point with electric field gradients (16 atoms, 700 k-points): 19 s on 16 vCPUs (Intel Xeon).", "r²SCAN single point with electric field gradients (16 atoms, 320 k-points): 47 s on 4 vCPUs (Intel Xeon).", "Together these used 8.2 vCPU-minutes."]}}